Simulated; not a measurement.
{"formula": "La3Ni3Ga2", "space_group": "Cmcm", "property": "electric field gradients and quadrupole couplings", "method": {"name": "r²SCAN", "program": "our DFT code", "known_error": "These runs use our DFT code's usual PAW data, as the ground state did."}, "notes": ["The gradients are for atoms at rest. Vzz is the tensor's principal value of largest size. A coupling is the size of eQVzz/h, for the isotope's tabulated quadrupole moment Q (Stone, IAEA, INDC(NDS)-0833, 2021). A site's number counts its element's sites in the structure's order."], "caution": "Some of these results are doubtful; see the notes after them.", "values": {"sites": {"La1": {"Vzz_1e21_V_per_m2": 12.2, "asymmetry": 0.27, "isotope": "139La", "quadrupole_coupling_size_MHz": 60.8, "highest_NQR_line_MHz": 12.9}, "La2": {"Vzz_1e21_V_per_m2": 11.8, "asymmetry": 0.67, "isotope": "139La", "quadrupole_coupling_size_MHz": 58.7, "highest_NQR_line_MHz": 12.0}, "Ni1": {"Vzz_1e21_V_per_m2": -6.26, "asymmetry": 0.98, "isotope": "61Ni", "quadrupole_coupling_size_MHz": 24.5, "highest_NQR_line_MHz": 14.1}, "Ni2": {"Vzz_1e21_V_per_m2": 6.23, "asymmetry": 0.01, "isotope": "61Ni", "quadrupole_coupling_size_MHz": 24.4, "highest_NQR_line_MHz": 12.2}, "Ga": {"Vzz_1e21_V_per_m2": -4.19, "asymmetry": 0.92, "Vzz_axis": "at 57° to its shortest bond (to Ni)", "isotope": "69Ga", "quadrupole_coupling_size_MHz": 17.3, "highest_NQR_line_MHz": 9.81}}}, "structure": {"cell": {"a": 4.211, "b": 11.473, "c": 13.677}, "sites": [["La", "4c", 0, 0.1415, 0.25], ["La", "8f", 0, 0.4233, 0.1115], ["Ni", "4c", 0, 0.8095, 0.25], ["Ni", "8f", 0, 0.108, 0.036], ["Ga", "8f", 0, 0.2835, 0.5799]], "relaxed_in": "r²SCAN", "starting_structure": "a calculated one from the Alexandria database"}, "ground_state": {"method": "r²SCAN", "program": "our DFT code", "energy_above_hull_meV_per_atom": 62, "magnetic_order": "ferromagnetic", "kind_of_order_is_decided_in_this_method": false}, "notes_on_the_results": {"notes": ["By Löwdin's projections in our DFT code, Ga's p orbital along the axis of Vzz holds 0.86 electrons, and the two across it 0.76 each on average. These counts move charge from anions to cations, so they compare only between sites with like neighbours, and to about 0.03 electron. In our tests an imbalance of under 0.2 electron followed the gradient poorly.", "The gradient at Ni1 and Ni2 is less sure than the known error says. In our repeats of gradients over 0.3 × 10²¹ V/m² that passed our other checks, our DFT code's and VASP's sizes differed by over a quarter at 17 of 48 sites of Ni, against 4% of the sites of most other elements.", "At La1, La2, Ni1 and Ni2, a coarser mesh of k-points may change the gradient by up to a quarter, or by 0.04 × 10²¹ V/m² where it is small.", "Where the asymmetry is near 1, Vzz's sign and axis say little.", "The remaining notes are on the crystal's structure and ground state.", "The magnetic order is undecided, since a rougher run with opposed spins, which are slight within the atomic spheres, ended near or below parallel spins and wasn't followed up. DFT often gives a metal weak moments that the real one lacks, so this one's may not be real."]}, "run_times": {"this_property": ["Our DFT code, r²SCAN single point with electric field gradients (16 atoms, 640 k-points, spin-polarised): 5.9 min on 16 vCPUs (Intel Xeon).", "Our DFT code, r²SCAN single point with electric field gradients on a coarser k-mesh as a check (16 atoms, 288 k-points, spin-polarised): 1.7 min on 16 vCPUs (Intel Xeon).", "Our DFT code, r²SCAN single point, 2 runs (16 atoms, 288 k-points, spin-polarised): 2.1 to 3.0 min each on 16 vCPUs (Intel Xeon).", "Together these used 3.4 vCPU-hours."]}}